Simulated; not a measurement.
{"formula": "Y2CuGa3", "space_group": "P3m1", "property": "Bader charges", "method": {"name": "r²SCAN, with Bader's analysis of the density", "program": "our DFT code", "known_error": "In our tests on over 100 crystals, our DFT code's and VASP's mean charges of an element differed by 0.01 e in the median, and by about 0.3 e at most, in perchlorates, where our DFT code's match a calculation with all the electrons."}, "notes": ["A Bader charge is not an oxidation state: in a salt it's usually smaller, and in an alloy it also counts how the atoms share the space.", "Our own script averages the atoms' charges, and gives any maximum of the density on a bond between two like atoms of a non-metal or metalloid to those atoms.", "Electrons between the atoms, as in an electride, count as an atom's unless the density has a maximum there."], "values": {"mean_charges_e": {"Y": 1.62, "Cu": -0.83, "Ga": -0.8}, "mean_basin_volumes_Å3": {"Y": 16.0, "Cu": 19.0, "Ga": 22.5}}, "structure": {"cell": {"a": 4.333, "c": 7.286}, "sites": [["Y", "1a", 0, 0, 0], ["Y", "1a", 0, 0, 0.4692], ["Cu", "1b", "1/3", "2/3", 0.2003], ["Ga", "1b", "1/3", "2/3", 0.7789], ["Ga", "1c", "2/3", "1/3", 0.2518], ["Ga", "1c", "2/3", "1/3", 0.6888]], "relaxed_in": "r²SCAN", "starting_structure": "a calculated one from the Materials Project"}, "ground_state": {"method": "r²SCAN", "program": "our DFT code", "energy_above_hull_meV_per_atom": 1, "magnetic_order": "none"}, "run_times": {"this_property": ["Our DFT code, r²SCAN single point with Bader charges (6 atoms, 972 k-points): 29 s on 4 vCPUs (AMD EPYC)."]}}